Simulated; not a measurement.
{"formula": "GaSe", "space_group": "C2/m", "property": "point defect", "of": {"defect": "O on Se's site", "site": ["Se", "4i", 0.3438, 0, 0.3202]}, "method": {"name": "HSE06 supercell at one k-point, with the atoms held where r²SCAN+rVV10 left them after a search in PBEsol, and corrected for its size", "program": "VASP 6.6.1, with our DFT code for the band gap and the permittivities, and pydefect 0.10.1 for the correction"}, "notes": ["Charges from +2 to −2 were calculated, in a supercell of 48 atoms whose images lie 10.0 Å apart. There, at one mean-value k-point, away from Γ, VASP relaxed 19 defect structures with PBEsol, and then, with r²SCAN+rVV10, the best at each charge that the defect held. A relaxation stops, often at its first step in the second functional, once it is predicted to gain under 4 meV more in the first or 8 meV in the second, and that gain is counted. One that runs out of steps may have up to 50 meV left. The size correction (after Kumagai and Oba) uses a static permittivity of 6.2 to 11.2 by axis. Of three sites it is on the one that is lowest at a charge of 0, by 0.09 and 0.12 eV in PBEsol. Its other charges were started only there, and on another site its levels may differ.", "An electron that might trap itself beside it wasn't sought. Only the nearest neighbours are listed, so longer bonds may be left out.", "The remaining notes are on the crystal's structure and ground state.", "The gap in r²SCAN+rVV10 is typically 20 to 30% too narrow, by our tests."], "structure": {"cell": {"a": 16.601, "b": 3.757, "c": 9.818, "beta": 104.74}, "sites": [["Ga", "4i", 0.0665, 0, 0.0876], ["Ga", "4i", 0.2539, 0, 0.699], ["Ga", "4i", 0.3623, 0, 0.5754], ["Se", "4i", 0.0441, 0, 0.3296], ["Se", "4i", 0.3438, 0, 0.3202], ["Se", "4i", 0.3423, 0, 0.9418]], "relaxed_in": "r²SCAN+rVV10", "starting_structure": "a calculated one from the Alexandria database"}, "values": {"host_band_gap_eV": 2.15, "stable_charges": [0], "transition_levels": []}, "ground_state": {"method": "r²SCAN+rVV10", "program": "our DFT code", "energy_above_hull_meV_per_atom": 17, "magnetic_order": "none"}, "notes_on_the_results": {"notes": ["VASP then ran HSE06 on three of the defect's structures and on the perfect cell, with the atoms held. Those are the states that were stable in r²SCAN or might become so, and the hybrid hasn't tested any other charge. The valence-band top is the perfect cell's highest level, moved by r²SCAN's step from its k-point to the true top, and the gap of 2.2 eV is HSE06's by our DFT code.", "The defect is neutral at every Fermi level, with no level found in the gap. No positive state was found to be stable in the gap. No negative state was found to be stable in the gap (though the crossing (0/−2) lies only 0.08 eV inside the conduction band).", "Counting from the valence-band top, the study from r²SCAN+rVV10's energies, in the same gap, has (0/−2) at 2.14 eV.", "At a charge of 0, it has 3 Ga at 1.96 Å, where Se had 3 Ga at 2.45 Å, and lies 0.8 Å off the site.", "The remaining notes are on the crystal's structure and ground state.", "The crystal lies 17 meV per atom above another structure of this formula, a measured one (COD 2105478) in space group P-6m2."], "on_the_method": {"known_error": "This sort of defect wasn't checked systematically, but donors' levels deeper than 0.1 eV were 0.3 eV from measured ones on average, and anion vacancies' 0.5 eV."}}, "run_times": {"this_property": ["Our DFT code, r²SCAN single point, 2 runs (12 atoms): 20 s (36 k-points) and 36 s (144 k-points) on 4 vCPUs (AMD EPYC).", "Our DFT code, r²SCAN single point with band energies (12 atoms, 36 k-points, bands at 61 k-points): 8 s on 16 vCPUs (AMD EPYC).", "Our DFT code, r²SCAN single point with band energies (12 atoms, 36 k-points, bands at 5 k-points): 16 s on 4 vCPUs (AMD EPYC).", "Our DFT code, HSE06 single point with band energies (12 atoms, 36 k-points, bands at 3 k-points): 1.9 min on 16 vCPUs (Intel Xeon).", "Our DFT code, r²SCAN single point with band energies (12 atoms, 60 k-points, bands at 4 k-points): 12 s on 4 vCPUs (Intel Xeon).", "Our DFT code, r²SCAN DFPT Γ-point phonons, permittivity and Born charges with their ground state (12 atoms, 60 k-points, further k-points of its own for the field's response): 95 s on 16 vCPUs (Intel Xeon).", "pydefect, finite-size charge corrections, 17 runs: 2 to 3 s each on 4 vCPUs (Intel Xeon), summing to 35 s.", "Its runs, timed or not, include those on the perfect crystal, and the semilocal search for the defect's structures."]}}